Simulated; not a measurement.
{"formula": "Si3N4", "space_group": "P6_3/m", "property": "point defect", "of": {"defect": "O on N's site", "site": ["N", "2c", "1/3", "2/3", 0.25]}, "method": {"name": "DD-RSH-CAM supercell at one k-point, with the atoms relaxed from where r²SCAN left them after a search in PBEsol, and corrected for its size, with r²SCAN's changes of energy in a larger supercell of 168 atoms", "program": "VASP 6.6.1, with our DFT code for the band gap and the permittivities, and pydefect 0.10.1 for the correction", "known_error": "Seventeen donors' levels were 0.19 eV from measured ones on average, but the six deeper than 0.1 eV were 0.4 off and the worst 1.7; those tests had no larger supercell and no relaxation in the hybrid."}, "notes": ["Only the nearest neighbours are listed, so longer bonds may be left out. An element's sites are numbered in the order in which the structure lists them.", "The remaining notes are on the crystal's structure and ground state.", "The gap in r²SCAN is typically 20 to 30% too narrow, by our tests."], "structure": {"cell": {"a": 7.606, "c": 2.906}, "sites": [["Si", "6h", 0.1755, 0.4061, 0.25], ["N", "2c", "1/3", "2/3", 0.25], ["N", "6h", 0.3303, 0.2991, 0.25]], "relaxed_in": "r²SCAN", "starting_structure": "a measured one from the Crystallography Open Database"}, "values": {"host_band_gap_eV": 6.92, "stable_charges": [1, -1], "transition_levels": [{"charges": "+1/-1", "above_valence_band_eV": 4.68, "below_conduction_band_eV": 2.23}]}, "ground_state": {"method": "r²SCAN", "program": "our DFT code", "energy_above_hull_meV_per_atom": 0, "magnetic_order": "none"}, "notes_on_the_results": {"notes": ["Charges from +1 to −1 were calculated, in a supercell of 84 atoms whose images lie 9.6 Å apart. There, at one mean-value k-point, away from Γ, VASP relaxed 28 defect structures with PBEsol, and then, with r²SCAN, the best at each charge that the defect held. A relaxation stops, often at its first step in the second functional, once it is predicted to gain under 4 meV more in the first or 8 meV in the second, and that gain is counted. One that runs out of steps may have up to 50 meV left. The size correction (after Kumagai and Oba) uses a static permittivity of 7.7. Each of two sites of N had its own search through the charges. The numbers here are for the site N1, on which the defect costs least in r²SCAN, to within 0.05 eV, at a charge of −1.", "VASP then relaxed the perfect cell and three of the defect's structures in DD-RSH-CAM, on the same lattice. The perfect cell's atoms moved by up to 0.01 Å, which gained 0.00 eV, and the defect's structures were given the same moves beforehand. The valence-band top is the perfect cell's highest level, moved by r²SCAN's step from its k-point to the true top. The gap of 6.92 eV is DD-RSH-CAM's by our DFT code on r²SCAN's structure, plus the 0.01 eV by which relaxing widened it at the cell's k-point. DD-RSH-CAM's share of exact exchange falls from 100% at short range to 25% at long range, which is the inverse of the crystal's electronic permittivity, and is half way between at 0.3 Å.", "With r²SCAN, VASP also relaxed the states that are stable or nearly so in a larger supercell, of 168 atoms whose images lie 13.2 Å apart, and corrected them likewise. That changed their energies by +0.01 eV at +1, +0.01 eV at 0 and +0.03 eV at −1. DD-RSH-CAM wasn't run in that cell, and its energies at those charges are given the same changes.", "As the Fermi level rises through the gap, the defect's charge goes from +1 to −1. (+1/−1) lies 4.68 eV above the valence-band top and 2.23 eV below the conduction-band bottom. It takes more than one electron at once (negative U), and there the charge 0 lies 0.12 eV higher.", "Counting from the valence-band top, the study from r²SCAN's energies, in HSE06's gap of 5.8 eV, has (+1/−1) at 3.99 eV. That puts (+1/−1) 1.78 eV below HSE06's conduction-band bottom.", "At a charge of +1, it has 3 Si at 1.79 Å, where N had 3 Si at 1.73 Å. At a charge of −1, it has 2 Si at 1.63 Å, where N had 3 Si at 1.73 Å, and one Si atom has moved 1.5 Å away from the defect's site.", "The defect's own relaxation in DD-RSH-CAM gained 0.00 eV at +1, 0.01 eV at 0 and 0.01 eV at −1.", "The following capture's numbers are only for information, and aren't settled, since one of its two states isn't counted as stable. At a charge of −1 the defect can capture a hole from the valence-band top, which frees 4.56 eV. The atoms then move, by 2.0 amu^½ Å in mass-weighted distance, and give 1.24 eV to phonons, so the emission peaks at 3.32 eV. Of that relaxation, 0.19 eV is the correction for the cell's size, mostly for the ions' polarisation beyond it. The motion and its forces are only those within the cell. By the forces that set off that motion, the phonons' mean energy is 76 meV, and so the Huang–Rhys factor is 16. That makes the band 0.72 eV wide at half its height in the cold, and 0.76 eV at 300 K. The two states' parabolas cross 2.2 eV up, which is the classical barrier to capture without light. Any error in DD-RSH-CAM's gap passes into these energies. This capture is at the level (0/−1), 4.56 eV above the valence-band top and 2.36 eV below the conduction-band bottom. That isn't among the levels above, since the state at a charge of 0 misses being stable by 0.12 eV where it comes nearest. In that state, with one unpaired electron and 53% of the atoms' spin on one Si, it has 2 Si at 1.63 Å, where N had 3 Si at 1.73 Å, and one Si atom has moved 1.2 Å away from the defect's site.", "The levels on the other site are only for information, and are from r²SCAN's energies in the first supercell, counted from HSE06's valence-band top. On N2 it costs 0.42 eV more in mid-gap, and has (+1/−1) at 4.14 eV; (−1/−3) at 4.72 eV."]}, "run_times": {"this_property": ["Our DFT code, r²SCAN DFPT permittivity and Born charges with their ground state (14 atoms, 72 k-points, 72-point k-mesh for the density and further k-points of its own for the field's response): 6 s on 16 vCPUs (Intel Xeon).", "Our DFT code, RPA@r²SCAN dielectric matrix at one q-point with its ground state (14 atoms, 3 k-points, 1,307 empty bands, 150 eV screening cutoff): 10 s on 16 vCPUs (AMD EPYC).", "Our DFT code, DD-RSH-CAM single point (14 atoms, 63 k-points): 14 s on 16 vCPUs (AMD EPYC).", "Our DFT code, DD-RSH-CAM's screened stand-in single point with band energies (14 atoms, 63 k-points, bands at 6 k-points): 41 s on 16 vCPUs (AMD EPYC).", "Our DFT code, r²SCAN single point (14 atoms, 72 k-points): 5 s on 4 vCPUs (AMD EPYC).", "Our DFT code, HSE06 single point with band energies (14 atoms, 63 k-points, bands at 6 k-points): 34 s on 16 vCPUs (AMD EPYC).", "Our DFT code, r²SCAN single point with band energies (14 atoms, 160 k-points, bands at 4 k-points): 6 s on 4 vCPUs (AMD EPYC).", "Our DFT code, r²SCAN DFPT Γ-point phonons, permittivity and Born charges with their ground state (14 atoms, 72 k-points, 72-point k-mesh for the density and further k-points of its own for the field's response): 18 s on 16 vCPUs (AMD EPYC).", "pydefect, finite-size charge corrections, 33 runs: 2 to 3 s each on 4 vCPUs, summing to 71 s.", "Its runs, timed or not, include those on the perfect crystal, and the semilocal search for the defect's structures."]}}